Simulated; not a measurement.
{"formula": "TiNb4Rh5", "space_group": "P4/mmm", "property": "optical response and colour of a metal", "method": {"name": "r²SCAN", "program": "dft", "known_error": "In our tests on 21 metals, its reflectance near 633 nm missed the measured one by 4 percentage points in the median, but by 19 to 28 in copper, TiN and AuAl₂, and in an earlier test by 38 in VN."}, "notes": ["The spectrum is that of independent particles, without local fields or spin–orbit coupling. The free electrons' damping isn't calculated, but taken as 0.1 eV. The transitions between bands are smeared by 0.1 eV, and their lifetimes, which would smooth peaks and dips, are left out.", "A reflectance is a flat surface's at normal incidence, and the colour is that of its mirror reflection in daylight. They and ε are means over polarisations. The film is free-standing and has that mean ε, and the sunlight is AM1.5G. The sphere is far smaller than the wavelength, and a value for a range is a mean over photon energy.", "The lowest plasmon is taken as the first energy at which ε₁ rises through zero with an ε₂ under 2, or under 5 if that zero is sharp. The strongest peak of energy loss can lie far higher. Over 8 eV ε₁ often grazes zero, so the plasmon can be many eV wide, and another zero could have counted. Its energy hasn't been tested against measurement."], "values": {"unscreened_plasma_energy_of_free_electrons_eV": 6.02, "least_unscreened_plasma_energy_over_polarisations_eV": 5.4, "polarisation_of_plasmon_and_onset": "across c", "lowest_plasmon_eV": 9.8, "interband_onset_eV": null, "reflectance_percent": {"450 nm": 58, "550 nm": 61, "633 nm": 62, "650 nm": 62}, "permittivity_at_633_nm": {"ε1": -1.1, "ε2": 35}, "interband_ε2": {"0.5 eV": 80, "0.75 eV": 40, "1 eV": 29, "1.25 eV": 26, "1.5 eV": 27, "2 eV": 34, "3 eV": 21, "5 eV": 15}, "plasmonic_quality_−ε1/ε2_at_633_nm": 0.03, "colour_CIELAB": {"L*": 82, "a*": 0, "b*": 3, "C*": 3}, "sunlight_absorbed_by_an_opaque_piece_percent": 35, "daylight_through_a_10_nm_film_percent": 14, "width_of_hyperbolic_range_eV": 0.0, "absorption_of_a_small_sphere_in_water_um2_per_um3": {"400 to 700 nm": 10, "700 to 1350 nm": 4.6}, "mean_interband_ε2_from_800_to_2500_nm": 36}, "structure": {"cell": {"a": 2.873, "c": 18.718}, "sites": [["Ti", "1a", 0, 0, 0], ["Nb", "2g", 0, 0, 0.1938], ["Nb", "2g", 0, 0, 0.3978], ["Rh", "1d", 0.5, 0.5, 0.5], ["Rh", "2h", 0.5, 0.5, 0.087], ["Rh", "2h", 0.5, 0.5, 0.2961]], "relaxed_in": "r²SCAN", "starting_structure": "a calculated one from the Alexandria database"}, "ground_state": {"method": "r²SCAN", "program": "dft", "energy_above_hull_meV_per_atom": 23, "magnetic_order": "none"}, "notes_on_the_results": {"notes": ["The free electrons' plasma energy is 6.02 eV (6.3 across c and 5.4 along c). The plasmon is given for light polarised across c, where the crystal conducts best. That polarisation's ε₁ first rises through zero at 1.36 eV, but with an ε₂ of 30 that is too damped to count as a plasmon. The lowest zero that is sharp, or has little loss, is the plasmon at 9.80 eV.", "Up to 8 eV, the mean ε₂ of the transitions between bands has a local peak of 36 at 1.8 eV. For light polarised across c, the ε₂ of the transitions between bands is already over 1 at 0.3 eV, the lowest energy that is looked at, so no onset is given. A clear window, in which it stays under 1 just above the plasmon, is looked for only where the plasmon lies under 5 eV.", "At 633 nm, by axis, ε is −3.9 + 40i across c and 4.5 + 24i along c. Depending on the polarisation, it reflects 66% across c and 54% along c, a contrast of 12 points.", "The absorption of a small sphere of it in water has no strong, clear peak between 0.5 and 5 eV, but rises to 35 μm² per μm³ by 5 eV. The sphere's plasmon needs ε₁ near −3.5 and a small ε₂.", "From 2.45 eV to 4.17 eV, ε₁ is negative for one polarisation and positive for another, and that is the widest of several such stretches. But to count as hyperbolic it has to be larger in size than ε₂ in both, and no such range is 0.05 eV wide. Within that stretch it comes nearest at 3.44 eV, where ε is −5.2 + 17i across c and 4.9 + 18i along c."]}, "run_times": {"this_property": ["r²SCAN single point with independent-particle optics (10 atoms, 484 k-points, 242-point k-mesh for the optics, 176 bands, k·p interpolation between the k-points): 1.8 min on 4 vCPUs (AMD EPYC)."]}}